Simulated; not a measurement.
{"formula": "C12H12Cl4Cu2N6", "space_group": "C2/c", "property": "surface energy and band edges", "of": {"face": "(1 1 0)", "termination": "H, with H (out of CH2) at 0.34 Å, N at 0.56 Å, H at 0.65 Å, CH (out of CH2) at 1.58 Å, C at 1.72 Å and 2 C at 2.12 Å beneath it as cut"}, "method": {"name": "r²SCAN+rVV10 on a slab, with HSE06 for the band edges that are marked so", "program": "dft", "known_error": "Magnets with a gap are untested, and on ten faces of other crystals ionisation energies were on average 0.8 eV too low in r²SCAN and 0.4 eV off in HSE06, and up to 1.7 and 1.1 too low."}, "notes": ["The slab was started in the crystal's magnetic order, and no other was tried at the face.", "Layers, chains or molecules can stay where the learned potential left them, with forces under the limit, so the outer atoms' moves are unsure.", "The moments are sizes, for each element's outermost atoms, however deep those lie. Each is within a sphere whose radius is about 0.4 of its atom's shortest bond, so a change in that bond at the face changes the value by that alone.", "The cut isn't flat, but goes round some atoms.", "The slab's atoms weren't shaken in DFT, so any distortion that orders the orbitals at the face may have been missed. In our tests with a U on six faces whose ions have a choice of orbitals, shaking lowered two surface energies, by 12 and 23%.", "The slab is bare and stoichiometric. A learned potential (PET-OMat) chose its cut and starting positions, from which r²SCAN+rVV10 relaxed it, with its middle held. A reconstruction may have been missed.", "The remaining notes are on the crystal's structure and ground state.", "r²SCAN binds monovalent Cu in halides too weakly against divalent Cu and the metal, by 0.3 to 0.5 eV for each Cu atom in our tests against measurement. So it makes the real CuCl, CuBr and CuI unstable, and halides with less Cu too stable.", "Without a U, the gap in r²SCAN+rVV10 of a compound with moments on an open d shell can be several times too narrow.", "r²SCAN+rVV10 can choose the wrong magnetic order, or give one to a crystal that really has none."], "structure": {"cell": {"a": 15.321, "b": 7.832, "c": 15.164, "beta": 115.75}, "sites": [["Cu", "8f", 0.1318, 0.1683, 0.4071], ["C", "8f", 0.0135, 0.1869, 0.6153], ["C", "8f", 0.0303, 0.2968, 0.0699], ["C", "8f", 0.0494, 0.3414, 0.1709], ["C", "8f", 0.0755, 0.2621, 0.9388], ["C", "8f", 0.0776, 0.1682, 0.5734], ["C", "8f", 0.0974, 0.3212, 0.0326], ["N", "8f", 0.0139, 0.281, 0.2997], ["N", "8f", 0.0556, 0.2189, 0.4822], ["N", "8f", 0.1259, 0.4351, 0.2253], ["H", "8f", 0.035, 0.1392, 0.6888], ["H", "8f", 0.1285, 0.2742, 0.9099], ["H", "8f", 0.1477, 0.1085, 0.6126], ["H", "8f", 0.147, 0.4457, 0.2985], ["H", "8f", 0.1668, 0.3814, 0.0751], ["H", "8f", 0.1767, 0.4663, 0.2019], ["Cl", "8f", 0.1801, 0.0419, 0.3029], ["Cl", "8f", 0.2421, 0.4551, 0.4614]], "relaxed_in": "r²SCAN+rVV10", "starting_structure": "a measured one from the Crystallography Open Database", "slab": {"atoms": 216, "thickness_A": 20.4, "surface_cell": {"a": 8.6, "b": 14.25, "gamma": 78.9}}}, "values": {"surface_energy_J_per_m2": 0.19, "ionisation_energy_eV": 5.39, "electron_affinity_eV": 4.16, "ionisation_energy_hse06_eV": 6.12, "electron_affinity_hse06_eV": 3.25, "gap_at_face_eV": 1.23, "tensile_surface_stress_averaged_over_directions_N_per_m": 0.1, "outer_atoms_move_out_from_slab_middle_A": {"H": -0.18}, "moment_within_spheres_of_topmost_atoms_μB": {"Cu": 0.57}, "their_moment_within_spheres_in_the_crystal_μB": {"Cu": 0.59}}, "ground_state": {"method": "r²SCAN+rVV10", "program": "dft", "energy_above_hull_meV_per_atom": 215, "magnetic_order": "antiferromagnetic"}, "notes_on_the_results": {"notes": ["The cut breaks 1.7 Cu–Cl (2.71 Å) bonds per nm², besides 1.7 H–Cl (2.26 Å) contacts and 1.7 H···Cl (2.30 Å) hydrogen bonds, for the two new faces together.", "The remaining notes are on the crystal's structure and ground state.", "Its volume ends 5% smaller than in the measured structure from which it began. The calculation leaves out thermal and zero-point expansion."]}, "run_times": {"this_property": ["The learned potential PET-OMat, first guess at the structure, which DFT may not use (72 atoms): 31 s on 4 vCPUs (Intel Xeon).", "The learned potential PET-OMat, screening and relaxations of candidate slabs, 6 runs: from 9 s (at most 96 atoms) to 6.1 min (at most 200 atoms, 3 faces) on 16 vCPUs (Intel Xeon), summing to 15 min.", "r²SCAN+rVV10 relaxation in a fixed cell, 8 runs (spin-polarised, cell with vacuum): from 2.9 min (144 atoms, 6 k-points, 12 steps) to 9.5 min (216 atoms, 6 k-points, 13 steps) on 16 vCPUs, summing to 40 min.", "r²SCAN+rVV10 single point, 15 runs (spin-polarised): from 20 s (72 atoms, 18 k-points) to 5.7 min (216 atoms, 9 k-points, cell with vacuum) on 16 vCPUs, summing to 25 min.", "r²SCAN+rVV10 single point with band energies, 5 runs (spin-polarised): from 61 s (72 atoms, 12 k-points, bands at 1 k-point) to 11 min (216 atoms, 9 k-points, bands at 20 k-points, cell with vacuum) on 16 vCPUs, summing to 25 min.", "HSE06 single point with band energies (72 atoms, 12 k-points, bands at 4 k-points, spin-polarised): 1.9 min on 32 vCPUs (Intel Xeon).", "HSE06 single point, 4 runs (144 atoms, spin-polarised, cell with vacuum): from 3.1 min (2 k-points) to 9.2 min (4 k-points) on 16 vCPUs (AMD EPYC), summing to 21 min.", "Together these used 35 vCPU-hours.", "These runs were for 4 cuts of its faces together."]}}